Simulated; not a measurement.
{"formula": "Sr2RuTaO6", "space_group": "Fm-3m", "property": "electric field gradients and quadrupole couplings", "method": {"name": "r²SCAN", "program": "dft", "known_error": "In our tests on 74 crystals, none a known magnet or with a U, 83 quadrupole couplings lay typically 10% from the measured ones, but small ones can be far off, and in four salts with nearly degenerate d orbitals Fe's Mössbauer splittings were mostly 1.6 to 3 times too large."}, "notes": ["The gradients are for atoms at rest. Vzz is the tensor's principal value of largest size. A coupling is the size of eQVzz/h, for the isotope's tabulated quadrupole moment Q (Stone, IAEA, INDC(NDS)-0833, 2021).", "Spin–orbit coupling is left out, which can move the gradients at and beside Ta. In our tests it moved some heavy elements' by next to nothing, and Bi's in Bi₂Se₃ by over half.", "The gradients are those of the magnetic state, whose order, uneven filling of the orbitals or slight distortion can give a site a gradient or an asymmetry that the structure's symmetry forbids. Where it makes a site's atoms differ, the largest is given. An NQR line leaves out the hyperfine field of that order, which would split it.", "The remaining notes are on the crystal's structure and ground state.", "Without a U, r²SCAN can turn an insulating oxide or halide with moments into a metal.", "The magnetic orders were compared without spin–orbit coupling, which is strong on Ru, and can change which is lowest.", "r²SCAN can give a metal moments that are too large, or that the real one lacks, and can choose the wrong order."], "caution": "The crystal's structure or ground state is in some doubt; see the notes after the results.", "values": {"sites": {"Sr": {"Vzz_1e21_V_per_m2": 0.0}, "Ru": {"Vzz_1e21_V_per_m2": 0.0}, "Ta": {"Vzz_1e21_V_per_m2": 0.0}, "O": {"Vzz_1e21_V_per_m2": 4.6, "asymmetry": 0.0, "Vzz_axis": "along ⟨100⟩ (along its bonds to Ru and Ta)", "isotope": "17O", "quadrupole_coupling_size_MHz": 2.85, "highest_NQR_line_MHz": 0.854}}}, "structure": {"cell": {"a": 7.965}, "sites": [["Sr", "8c", 0.25, 0.25, 0.25], ["Ru", "4a", 0, 0, 0], ["Ta", "4b", 0.5, 0.5, 0.5], ["O", "24e", 0.2527, 0, 0]], "relaxed_in": "r²SCAN", "starting_structure": "a calculated one from the Alexandria database"}, "ground_state": {"method": "r²SCAN", "program": "dft", "energy_above_hull_meV_per_atom": 20, "magnetic_order": "ferromagnetic"}, "notes_on_the_results": {"notes": ["Among the atoms of O, Vzz lies along 3 different directions.", "By Löwdin's projections, O's p orbital along the axis of Vzz holds 1.57 electrons, and the two across it 1.70 each on average. These counts move charge from anions to cations, so they compare only between sites with like neighbours, and to about 0.03 electron. In our tests an imbalance of under 0.2 electron followed the gradient poorly.", "The remaining notes are on the crystal's structure and ground state.", "The Ru ions lie on a symmetry axis and, by a rough count from the net moment, may have their d level partly filled. Uniform strains that split it led to no clearly lower state, but no run started from a Jahn–Teller distortion that alternates from ion to ion. So r²SCAN could have missed a gap that needs such a distortion, or an order of the orbitals or charges."]}, "run_times": {"this_property": ["r²SCAN single point with electric field gradients, 2 runs (10 atoms, spin-polarised): 8 s (12×12×12 k-mesh) and 14 s (15×15×15 k-mesh) on 16 vCPUs (AMD EPYC).", "r²SCAN single point (10 atoms, 1,024 k-points, spin-polarised): 28 s on 4 vCPUs (Intel Xeon).", "Together these used 7.7 vCPU-minutes."]}}